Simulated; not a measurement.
{"material": "amorphous SiO₂/largely crystalline HfO₂ with an oxide layer of 50% La and 50% Lu, at 3.6×10¹⁴ cations/cm²", "family": "thinner and thicker dipole layers between amorphous silica and largely crystalline hafnia", "design": {"dopant": "Lu", "codopant": "La", "share": 50, "cations": 4}, "added_cations_1e14_per_cm2": {"La": 1.81, "Lu": 1.81}, "method": "Learned potentials made this structure. NEP89 quenched the two films, and PET-MAD relaxed them, and then, with every mass set to 25 u, melted the middle of the stack at 5000 K, held it at 3200 K for 4.5 ps, cooled it to 1400 K in 9 ps and then to 100 K, and relaxed it. r²SCAN at 500 eV (PAW, Γ point, dipole correction) then relaxed it for up to 12 steps, towards 0.12 eV/Å. Atoms tagged 0 stayed where the potentials put them, and those tagged 2 moved as one body. The undoped stacks' and crystalline oxides' values were calculated beforehand in the DFT code, with the same PAW files. A threshold shift is the vacuum step of a blank, which is the same stack with a layer of HfO₂, less this stack's. The blank's layer has as many cations as this one. What HSE06 adds to the blank is taken from a blank with eight. No cell was tested for whether bonds still join the silica to the hafnia.", "check_against_measurements": "At this dose the method failed its check. With La, Al and Y, mean shifts from the blank were 0.165 V off, where predicting no shift gives 0.166, though the three came out in the measured order. From the stack with no layer, which wasn't the check's zero, they were 0.05 V off. The measured values were interpolated or scaled from other doses, and the other elements and quantities are unchecked at this one. Measured with La alone, in other stacks: −55 mV for each 10¹⁴/cm² (Suarez-Segovia et al., IEEE Electron Device Letters), and −0.35 V from a cap of unknown dose (Sato et al., VLSI Symposium 2008). No measured shift was compared for Lu.", "limits": "There is no silicon channel, gate metal or fixed charge, and the layer was put at the interface by hand. The potentials have no explicit long-range electrostatics. PET-MAD's energies favour large dipoles more than r²SCAN's do, so it probably exaggerates differences between layers. The slab's free faces can set its gap. The melt's height is fixed by an assumed volume for each oxide, which the added thickness mostly repeats.", "note": "This is one small glass. Its step scatters from glass to glass by 0.6 to 1.2 V, depending on the layer, so only the mean of many is a prediction. A state's shares are as the DFT code divides it among the atoms, and another division would give other shares.", "zero_of_the_shifts": "The blank only adds HfO₂ to HfO₂, which should shift nothing, yet its vacuum step lies 0.21 ± 0.05 V from that of the stack with no layer, for an unknown cause. So the zero of these shifts is unsure by about that much, and those from the blank were mostly more negative than the measured ones.", "threshold_shift_of_all_cells_V": {"mean": -0.319, "standard_error": 0.07, "cells": 128, "mean_from_the_stack_with_no_layer": -0.106}, "r2SCAN": {"vacuum_step_hafnia_less_silica_eV": -0.484, "slab_gap_eV": 3.788, "highest_filled_state_shares": {"O": 0.95, "Si": 0.0, "Hf": 0.04, "Lu": 0.0, "La": 0.0}, "lowest_empty_state_shares": {"O": 0.23, "Si": 0.0, "Hf": 0.15, "Lu": 0.0, "La": 0.61}, "threshold_shift_V": -1.369, "largest_force_left_eV_per_angstrom": 0.112, "dopants": {"La": {"effective_coordination_number": 5.2, "oxygen_bond_angstrom": 2.407, "share_of_its_oxygens_on_Si": 0.4, "share_of_its_oxygens_on_Hf": 0.7}, "Lu": {"effective_coordination_number": 5.68, "oxygen_bond_angstrom": 2.234, "share_of_its_oxygens_on_Si": 0.27, "share_of_its_oxygens_on_Hf": 0.82}}, "Si_O_Si_bridges": 43, "oxygens_on_one_Si": 10, "O_O_bonds": 0}, "structure_from_the_learned_potentials": {"cell_angstrom": [10.5, 10.5, 28.0], "elements": "O O O O Si O Si O O O O O Si O O Si Si Si O Si Si O O O Si O Si O O Si O O O Si O O O O O Si Si O O Si O O O O O Si Si O O O O O O Si Si O Si O O O Si Si O O Si O O Si O O Hf Hf O O O O O O O O O Hf Hf O Hf O Hf Hf Hf Hf O O Hf O Hf O O O O O O O O Hf Hf O Hf Hf Hf O O O Hf O O O O O O Hf O Hf O O O O O O Hf Hf O O O Hf O O O O Hf Hf Lu O O O La La O O O Lu", "tags": "1011000011011110101110010000111011011111000100010111010000001110010100101121121211222112121112222122121112122222112222212112111112122121111222121111111111", "positions_angstrom": [[3.132, 7.415, 10.658], [8.443, 6.073, 7.919], [6.74, 5.888, 12.21], [8.363, 1.612, 12.264], [9.724, 2.888, 8.4], [2.887, 0.908, 8.105], [4.263, 3.494, 7.072], [10.034, 6.24, 5.909], [1.11, 9.106, 10.098], [3.806, 9.803, 10.585], [4.219, 4.968, 6.406], [9.303, 6.31, 10.539], [3.593, 1.789, 9.291], [5.161, 5.654, 10.199], [0.856, 5.955, 12.155], [7.697, 0.242, 5.93], [1.939, 2.096, 11.993], [8.454, 5.959, 6.286], [9.05, 6.06, 13.244], [2.271, 5.122, 12.086], [7.415, 6.217, 13.636], [3.634, 6.554, 8.267], [2.22, 6.694, 6.103], [2.77, 1.373, 13.15], [1.938, 1.7, 7.018], [7.77, 4.581, 5.696], [6.352, 8.117, 6.19], [4.83, 7.526, 6.045], [7.47, 4.604, 9.935], [5.314, 10.457, 10.59], [0.374, 1.576, 11.884], [3.028, 2.708, 6.316], [8.93, 8.889, 9.184], [8.767, 5.37, 9.321], [8.655, 2.882, 7.213], [9.306, 2.066, 9.766], [6.989, 7.654, 14.157], [3.285, 5.655, 13.188], [2.602, 1.941, 10.548], [9.498, 2.315, 11.362], [7.491, 9.409, 8.573], [9.236, 10.458, 5.486], [0.541, 7.594, 8.004], [2.527, 8.863, 10.942], [6.641, 9.567, 5.458], [3.904, 3.24, 8.665], [10.012, 4.357, 9.035], [6.552, 9.684, 9.881], [6.643, 8.289, 7.772], [3.668, 6.137, 9.838], [6.282, 4.864, 11.046], [5.734, 0.396, 12.078], [7.672, 0.173, 7.564], [2.211, 9.006, 12.547], [0.144, 10.117, 7.771], [0.609, 8.67, 5.603], [5.844, 3.1, 6.902], [0.024, 8.908, 8.852], [0.727, 7.261, 6.403], [7.322, 1.73, 5.378], [9.83, 5.582, 11.882], [1.8, 3.62, 12.499], [2.708, 5.002, 10.511], [1.306, 0.767, 5.846], [0.179, 10.134, 6.141], [2.728, 8.871, 14.09], [0.671, 2.4, 7.819], [9.572, 3.928, 11.851], [3.73, 6.478, 6.67], [7.495, 7.1, 5.644], [5.061, 1.259, 9.663], [7.357, 3.101, 6.284], [9.647, 2.052, 18.976], [7.678, 0.573, 17.596], [7.469, 7.148, 22.194], [3.735, 3.522, 18.13], [7.242, 5.121, 14.824], [8.617, 1.899, 22.622], [5.175, 10.364, 16.706], [8.943, 3.65, 20.809], [9.527, 8.834, 19.005], [10.062, 7.06, 16.992], [3.366, 5.395, 22.62], [0.969, 3.646, 20.616], [0.93, 8.898, 22.575], [2.326, 1.492, 15.096], [3.913, 0.112, 18.191], [8.618, 8.897, 22.622], [8.318, 3.691, 18.593], [6.217, 3.651, 20.609], [3.742, 7.233, 18.373], [6.393, 1.972, 13.019], [1.046, 8.452, 16.627], [7.469, 3.649, 22.196], [3.372, 8.902, 22.618], [6.176, 8.9, 22.563], [4.808, 8.901, 21.089], [1.88, 3.888, 18.189], [10.06, 8.899, 21.1], [3.372, 1.899, 22.618], [1.111, 4.848, 15.507], [3.688, 3.649, 20.801], [0.438, 1.924, 14.937], [4.286, 8.751, 14.379], [2.08, 6.642, 17.39], [3.693, 7.149, 20.809], [4.649, 7.083, 16.566], [4.808, 1.901, 21.088], [7.472, 0.147, 22.195], [0.928, 1.9, 22.577], [10.06, 1.9, 21.101], [2.222, 3.647, 22.199], [9.353, 0.202, 18.31], [4.592, 1.859, 18.966], [8.941, 7.152, 20.804], [6.172, 5.4, 22.566], [2.222, 7.149, 22.2], [6.219, 7.147, 20.607], [0.971, 7.152, 20.615], [4.459, 5.392, 18.859], [3.692, 0.152, 20.802], [3.037, 1.636, 16.964], [7.202, 10.215, 15.053], [2.226, 0.148, 22.2], [1.991, 10.046, 15.034], [8.557, 7.132, 18.378], [9.428, 3.987, 16.946], [2.432, 9.175, 17.844], [6.751, 3.19, 17.32], [0.924, 5.403, 22.567], [7.201, 7.675, 17.004], [8.614, 5.402, 22.618], [4.806, 5.398, 21.091], [6.515, 1.461, 16.167], [6.176, 1.902, 22.562], [7.94, 2.12, 14.755], [9.764, 5.385, 19.012], [0.606, 5.145, 17.455], [4.715, 8.876, 18.971], [8.945, 0.149, 20.809], [0.97, 0.148, 20.62], [6.22, 0.148, 20.609], [6.006, 8.675, 15.597], [10.056, 5.402, 21.094], [6.157, 5.355, 16.724], [7.349, 5.473, 18.481], [1.861, 7.693, 14.886], [5.26, 1.95, 14.64], [9.598, 3.929, 14.698], [9.317, 0.27, 14.381], [10.231, 10.019, 16.584], [5.946, 3.473, 11.809], [4.216, 4.33, 16.362], [3.02, 5.821, 15.26]]}, "structure_after_r2SCAN": {"cell_angstrom": [10.5, 10.5, 28.0], "elements": "O O O O Si O Si O O O O O Si O O Si Si Si O Si Si O O O Si O Si O O Si O O O Si O O O O O Si Si O O Si O O O O O Si Si O O O O O O Si Si O Si O O O Si Si O O Si O O Si O O Hf Hf O O O O O O O O O Hf Hf O Hf O Hf Hf Hf Hf O O Hf O Hf O O O O O O O O Hf Hf O Hf Hf Hf O O O Hf O O O O O O Hf O Hf O O O O O O Hf Hf O O O Hf O O O O Hf Hf Lu O O O La La O O O Lu", "tags": "1011000011011110101110010000111011011111000100010111010000001110010100101121121211222112121112222122121112122222112222212112111112122121111222121111111111", "positions_angstrom": [[3.092, 7.365, 10.656], [8.443, 6.073, 7.919], [6.757, 5.872, 12.108], [8.298, 1.638, 12.211], [9.724, 2.888, 8.4], [2.887, 0.908, 8.105], [4.263, 3.494, 7.072], [10.034, 6.24, 5.909], [1.105, 9.104, 10.073], [3.81, 9.744, 10.499], [4.219, 4.968, 6.406], [9.247, 6.315, 10.509], [3.603, 1.782, 9.279], [5.123, 5.614, 10.162], [0.838, 5.937, 12.049], [7.697, 0.242, 5.93], [1.865, 2.043, 11.919], [8.454, 5.959, 6.286], [9.046, 6.051, 13.194], [2.218, 5.056, 11.967], [7.402, 6.204, 13.544], [3.634, 6.554, 8.267], [2.22, 6.694, 6.103], [2.682, 1.324, 13.081], [1.938, 1.7, 7.018], [7.77, 4.581, 5.696], [6.352, 8.117, 6.19], [4.83, 7.526, 6.045], [7.437, 4.564, 9.872], [5.301, 10.425, 10.564], [0.311, 1.536, 11.758], [3.028, 2.708, 6.316], [8.93, 8.887, 9.177], [8.74, 5.348, 9.307], [8.655, 2.882, 7.213], [9.237, 2.051, 9.712], [6.984, 7.649, 14.035], [3.289, 5.552, 13.025], [2.595, 1.906, 10.51], [9.437, 2.3, 11.301], [7.491, 9.409, 8.573], [9.236, 10.458, 5.486], [0.541, 7.594, 8.004], [2.523, 8.835, 10.891], [6.641, 9.567, 5.458], [3.904, 3.24, 8.665], [10.012, 4.357, 9.035], [6.566, 9.677, 9.88], [6.643, 8.289, 7.772], [3.637, 6.107, 9.816], [6.253, 4.827, 10.99], [5.686, 0.344, 12.06], [7.672, 0.173, 7.564], [2.158, 9.02, 12.464], [0.144, 10.117, 7.771], [0.609, 8.67, 5.603], [5.844, 3.1, 6.902], [0.024, 8.908, 8.852], [0.727, 7.261, 6.403], [7.322, 1.73, 5.378], [9.806, 5.573, 11.829], [1.707, 3.574, 12.384], [2.644, 4.956, 10.393], [1.306, 0.767, 5.846], [0.179, 10.134, 6.141], [2.678, 8.824, 13.991], [0.671, 2.4, 7.819], [9.527, 3.92, 11.766], [3.73, 6.478, 6.67], [7.495, 7.1, 5.644], [5.064, 1.237, 9.645], [7.357, 3.101, 6.284], [9.671, 1.956, 18.69], [7.625, 0.505, 17.393], [7.545, 7.053, 21.897], [3.694, 3.434, 17.933], [7.176, 5.083, 14.69], [8.693, 1.803, 22.325], [5.044, 10.279, 16.546], [9.019, 3.555, 20.512], [9.634, 8.719, 18.707], [9.973, 6.935, 16.689], [3.443, 5.3, 22.323], [1.045, 3.55, 20.319], [1.006, 8.803, 22.278], [2.184, 1.448, 15.002], [3.787, 0.017, 18.046], [8.694, 8.801, 22.325], [8.28, 3.587, 18.377], [6.294, 3.555, 20.312], [3.646, 7.156, 18.166], [6.287, 1.952, 12.989], [0.957, 8.357, 16.453], [7.546, 3.553, 21.899], [3.449, 8.807, 22.322], [6.253, 8.805, 22.266], [4.885, 8.805, 20.792], [1.854, 3.853, 17.953], [10.137, 8.804, 20.803], [3.448, 1.804, 22.321], [1.087, 4.668, 15.245], [3.764, 3.553, 20.504], [0.284, 1.769, 14.763], [4.241, 8.668, 14.215], [1.992, 6.548, 17.158], [3.769, 7.054, 20.512], [4.565, 6.985, 16.353], [4.884, 1.805, 20.792], [7.548, 0.052, 21.898], [1.004, 1.805, 22.28], [10.136, 1.804, 20.804], [2.298, 3.552, 21.902], [9.299, 0.111, 18.092], [4.632, 1.758, 18.682], [9.018, 7.056, 20.507], [6.248, 5.304, 22.269], [2.298, 7.053, 21.903], [6.295, 7.052, 20.31], [1.047, 7.056, 20.318], [4.473, 5.314, 18.59], [3.768, 0.056, 20.505], [2.866, 1.533, 16.882], [7.022, 10.188, 14.89], [2.303, 0.053, 21.904], [1.988, 9.979, 14.97], [8.547, 7.038, 18.144], [9.366, 3.876, 16.72], [2.337, 9.038, 17.71], [6.666, 3.135, 17.165], [1.001, 5.308, 22.27], [7.124, 7.62, 16.858], [8.691, 5.306, 22.322], [4.882, 5.303, 20.794], [6.346, 1.397, 16.072], [6.252, 1.806, 22.266], [7.744, 2.064, 14.64], [9.779, 5.296, 18.749], [0.555, 5.04, 17.17], [4.682, 8.77, 18.703], [9.021, 0.053, 20.512], [1.047, 0.052, 20.323], [6.296, 0.053, 20.312], [5.901, 8.605, 15.471], [10.132, 5.307, 20.798], [6.076, 5.284, 16.597], [7.372, 5.38, 18.269], [1.816, 7.612, 14.718], [5.093, 1.922, 14.551], [9.483, 3.774, 14.502], [9.125, 0.119, 14.234], [10.13, 9.923, 16.341], [5.89, 3.452, 11.753], [4.152, 4.215, 16.16], [2.974, 5.712, 15.083]]}, "run_times": ["melt and quench of 2 cells with the learned potential PET-MAD, 64 runs (154 atoms): 2,233 to 4,545 s each on 4 vCPUs (AMD EPYC, Intel Xeon).", "r²SCAN relaxation, 128 runs (154 atoms): 103 to 852 s each on 16 vCPUs (AMD EPYC, Intel Xeon).", "HSE06 single point, 4 runs (154 atoms): 422 to 694 s each on 16 vCPUs (AMD EPYC)."]}